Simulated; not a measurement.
{"formula": "TlAgSe2", "space_group": "P6_3/mcm", "property": "relaxed structure and ground state", "method": {"name": "r²SCAN-L", "program": "VASP 6.6.1", "in_general": "The crystal is relaxed with density functional theory in VASP, a plane-wave PAW code, using r²SCAN-L, a meta-GGA functional that takes the density's Laplacian in place of the orbitals' kinetic energy, with spin. DFT starts from a learned potential's guess (PET-MAD or PET-OMat) where that lies near the starting structure, and from the starting structure too where the guess goes far. A few collinear magnetic orders are tried wherever a moment survives, and the relaxation keeps the starting symmetry unless such an order lowers it. All this is at 0 K, for perfectly ordered crystals, without zero-point energy, spin–orbit coupling, a Hubbard U or long-range dispersion forces. VASP gives the energies, forces and stresses, and our own optimiser moves the atoms and the cell, with the stress corrected for the finite cutoff. With moments it converges badly in VASP at these settings. In our tests on 16 small magnets a tenth of its runs failed, and only four crystals had a result after four or more hours on 16 CPUs. Four elements that it doesn't take here converged in it to energies that seem too low by over 0.1 eV per atom, and a compound could do the same.", "caveats": ["In our tests this functional took one or more elements, which it isn't run on, to energies that seem too low by over 0.1 eV per atom. A compound could do the same."]}, "caution": "Some of these results are doubtful; see the notes after them.", "values": {"volume_Å3_per_atom": 28.92, "density_g_per_cm3": 6.75, "formation_energy_eV_per_atom": 0.028, "band_gap_eV": 0.0, "magnetic_order": "none"}, "structure": {"cell": {"a": 10.353, "c": 7.476}, "sites": [["Tl", "2a", 0, 0, 0.25], ["Tl", "4c", "1/3", "2/3", 0.25], ["Ag", "6g", 0.2936, 0, 0.25], ["Se", "12i", 0.2018, 0.4036, 0]], "relaxed_in": "r²SCAN-L", "starting_structure": "a measured one from the Crystallography Open Database", "before_relaxation": {"space_group": "P-31m", "cell": {"a": 9.7, "c": 8.25}, "sites": [["Tl", "2e", 0, 0, 0.242], ["Tl", "4h", "1/3", "2/3", 0.242], ["Ag", "6k", 0.35, 0, 0.242], ["Se", "6i", 0.142, 0.858, 0], ["Se", "6j", 0.142, 0.858, 0.5]]}}, "measured": ["The calculation began from the structure of COD 1509541 (Kristallografiya 10 199 1965)."], "notes_on_the_results": {"notes": ["Relaxed TlAgSe₂: space group P6_3/mcm, 24 atoms in the primitive cell, 28.92 Å³ per atom, 6.75 g/cm³", "The crystal began in space group P-31m with 24 atoms in the primitive cell, and ended within 0.03 Å of this higher symmetry.", "Neighbours: Tl1 has 3 Ag at 3.04 Å and 2 Tl at 3.74 Å. Tl2 has 6 Se at 3.01 Å and 3 Ag at 3.67 Å [TlSe₆ trigonal prism]. Ag has 4 Se at 2.60 Å and 3 Tl (1 at 3.04 and 2 at 3.67 Å) [AgSe₄ square]. Se has 2 Ag at 2.60 Å (135° apart) and 2 Tl at 3.01 Å.", "DFT ends in this structure both from the starting structure and from a learned potential's guess.", "Formation energy: 0.028 eV per atom, from hcp Tl (space group P6_3/mmc), fcc Ag (space group Fm-3m) and trigonal Se (space group P3_121).", "Magnetism: no moments. No lower state came from starting with parallel spins.", "Band gap (r²SCAN-L): none, so it is a metal. The density of states at the Fermi level, averaged over about 0.1 eV, is 0.69 per eV per atom."], "on_the_method": {"caveats": ["This structure dates from 1965 and is probably wrong: it has flat rings of six Se, and most of its Tl has no bond to Se."]}}, "run_times": {"this_calculation": ["The learned potential PET-MAD, first guess at the structure, which DFT may not use (24 atoms): 13 s on 4 vCPUs (AMD EPYC).", "VASP, r²SCAN-L single point, 4 runs (24 atoms, light settings): from 7.3 min (12 k-points, spin-polarised) to 25 min (45 k-points, spin-polarised) on 16 vCPUs (AMD EPYC), summing to 67 min.", "The learned potential PET-OMat, finite-difference Hessian to precondition DFT's relaxation, 4 runs (24 atoms): 10 to 14 s each on 4 vCPUs (AMD EPYC), summing to 46 s.", "VASP, r²SCAN-L relaxation, 3 runs (24 atoms): from 29 min (12 k-points, 4 steps) to 2.2 h (36 k-points, 7 steps) on 16 vCPUs, summing to 4.1 h.", "VASP, r²SCAN-L relaxation (24 atoms, 96 k-points, 4 steps): 70 min on 32 vCPUs (AMD EPYC).", "VASP, r²SCAN-L single point with band energies (24 atoms, 81 k-points, bands at 44 k-points): 35 min on 16 vCPUs (AMD EPYC).", "Together these used 130 vCPU-hours."]}}